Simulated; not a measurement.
{"formula": "Pr21Fe8C12Bi7", "space_group": "Fm-3m", "property": "plasma frequency and Fermi velocity", "method": {"name": "r²SCAN", "program": "Our DFT code and BoltzTraP2 26.3.1", "known_error": "In our tests on 28 metals, its plasma frequencies missed the measured ones by 13% in the median and were mostly too high, most of all in the magnets Fe and FeSn, at 1.7 and 2.6 times the measured."}, "notes": ["BoltzTraP2 interpolated the bands from 349 irreducible k-points. The sums over the Fermi surface are at 300 K, without spin–orbit coupling, averaged over magnetic domains. The plasma frequency is Drude's, unscreened. All electrons are taken to have one mean free path λ, which isn't calculated. Correlations that make electrons heavier are left out.", "These are the figures of the magnetic order that is given, and can change much with that order.", "The remaining notes are on the crystal's structure and ground state.", "Pr is calculated as trivalent, with its 4f electrons held in the core, so their moment and levels are left out. Its PAW file is pslibrary's, regenerated with an added f projector that was set by agreement with VASP.", "r²SCAN can give a metal moments that are too large, or that the real one lacks, and can choose the wrong order."], "caution": "The crystal's structure or ground state is in some doubt; see the notes after the results.", "structure": {"cell": {"a": 16.413}, "sites": [["Pr", "4a", 0, 0, 0], ["Pr", "32f", 0.138, 0.138, 0.138], ["Pr", "48i", 0.5, 0.171, 0.171], ["Fe", "32f", 0.3063, 0.3063, 0.3063], ["C", "48g", 0.1077, 0.25, 0.25], ["Bi", "4b", 0.5, 0.5, 0.5], ["Bi", "24e", 0.2085, 0, 0]], "relaxed_in": "r²SCAN", "starting_structure": "a measured one from the Crystallography Open Database"}, "values": {"plasma_frequency_eV": 0.89, "rms_fermi_velocity_1e5_m_per_s": 1.31, "resistivity_times_mean_free_path_1e-16_ohm_m2": 86.7}, "ground_state": {"method": "r²SCAN", "program": "our DFT code", "energy_above_hull_meV_per_atom": 0, "magnetic_order_without_4f_moments": "antiferromagnetic"}, "notes_on_the_results": {"notes": ["On their own k-mesh, these sums have 0.41 states per eV and atom at the Fermi level.", "The remaining notes are on the crystal's structure and ground state.", "In its magnetic order, a distortion strains the crystal by up to 0.2% and shifts atoms by up to 0.01 Å, which is averaged out in the structure that is given."]}, "run_times": {"this_property": ["Our DFT code, r²SCAN single point with band energies, 14 runs (48 atoms, 5×5×5 k-mesh, spin-polarised): from 2.2 min (bands at 12 k-points) to 23 min (bands at 160 k-points) on 16 vCPUs, summing to 2.6 h.", "BoltzTraP2, band interpolation and Boltzmann transport, 5 runs (48 atoms, 28 bands): from 4 s (27 irreducible k-points) to 8 s (349 irreducible k-points) on 4 vCPUs (Intel Xeon), summing to 28 s.", "Together these used 42 vCPU-hours."]}}